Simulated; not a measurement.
{"formula": "In7GeIrO8", "space_group": "F-43m", "property": "lattice thermal conductivity", "of": {"temperature_K": 300}, "method": {"name": "the phonons' Boltzmann equation with three-phonon, four-phonon and isotope scattering, and wave-like tunnelling between branches, on forces from r²SCAN", "program": "The DFT code, phono3py 4.13 and FourPhonon 1.3, with our own scripts for the force constants", "known_error": "In our test of r²SCAN near 300 K on 44 crystals that are bonded in three dimensions, it lay typically 13% above single crystals' measured values and 50% above polycrystals', and one in ten was off by a factor of 2."}, "notes": ["The crystal is taken as perfectly ordered, and any mixing of its elements on one kind of site, as in a solid solution, would usually lower the conductivity, and greatly if their masses differ widely.", "The conductivity is a mean over directions, for the perfect lattice as it is at 0 K, whether or not that survives to this temperature.", "The force constants were fitted to the forces in 52 randomly displaced supercells, with Born charges found by perturbation theory with r²SCAN.", "The strongest bonds set the cubic forces' share, which says little of a loosely held atom.", "The carriers' medians are weighted by the heat that each mode carries, and that of the free path needn't be the product of the other two. These medians follow whichever modes still carry the heat, so more scattering can raise them.", "Branches are counted from the lowest at each wavevector.", "The phonons' mesh has 343 wavevectors, and a listed mode's share of the heat is that of all its equivalent wavevectors together. The modes nearest Γ also stand for the longer waves that the mesh misses, so their shares, and those of the lowest frequencies, depend on the mesh.", "Tunnelling between branches is in the conductivity, and is left out of the shares of the heat and of the medians.", "The grains' walls are taken to scatter every phonon.", "An element's sites are numbered in the order in which the structure lists them.", "Wavevectors q are in the reciprocal axes of the conventional cell.", "The values leave out spin–orbit coupling.", "The remaining notes are on the crystal's structure and ground state.", "The gap of an oxide of Zn, Cd, In or tetravalent Sn in r²SCAN is often half the real one."], "values": {"conductivity_W_per_m_K": 5.5, "isotopically_pure_conductivity_W_per_m_K": 5.5, "conductivity_in_100_nm_grains_W_per_m_K": 3.0, "frequency_below_which_heat_is_carried_in_100_nm_grains_cm-1": {"50%": 52, "90%": 131}, "percent_of_heat_by_the_lowest_three_branches_in_100_nm_grains": 65, "lattice_thermal_diffusivity_mm2_per_s": 2.5, "isochoric_heat_capacity_MJ_per_m3_K": 2.25, "heat_carriers": {"median_free_path_nm": 76, "median_speed_km_per_s": 2.8, "median_lifetime_ps": 28, "percent_of_heat_capacity_that_carries_half_the_heat": 0.34}, "frequency_below_which_heat_is_carried_cm-1": {"50%": 44, "90%": 110}, "percent_of_heat_by_frequency_cm-1": {"0 to 40": 28, "40 to 60": 50, "60 to 80": 7, "80 to 100": 3, "100 to 120": 4, "120 to 140": 3, "over 140": 5}, "percent_of_heat_by_branch": {"1": 27, "2": 30, "3": 24, "4": 1, "5": 1, "6": 3, "7 to 51": 15}, "modes_that_carry_the_most_heat": [{"branch": 3, "at": "q = (2/7, 0, 0)", "equivalent_wavevectors": 6, "frequency_cm-1": 52, "speed_km_per_s": 5.3, "lifetime_ps": 58, "percent_of_heat": 14.9}, {"branch": 2, "at": "q = (1/7, 1/7, 1/7)", "equivalent_wavevectors": 8, "frequency_cm-1": 24, "speed_km_per_s": 2.8, "lifetime_ps": 94, "percent_of_heat": 9.5}, {"branch": 1, "at": "q = (1/7, 1/7, 1/7)", "equivalent_wavevectors": 8, "frequency_cm-1": 24, "speed_km_per_s": 2.8, "lifetime_ps": 94, "percent_of_heat": 9.5}, {"branch": 3, "at": "q = (1/7, 1/7, 1/7)", "equivalent_wavevectors": 8, "frequency_cm-1": 40, "speed_km_per_s": 4.9, "lifetime_ps": 29, "percent_of_heat": 8.7}, {"branch": 2, "at": "q = (2/7, 2/7, 0)", "equivalent_wavevectors": 12, "frequency_cm-1": 41, "speed_km_per_s": 2.8, "lifetime_ps": 52, "percent_of_heat": 5.9}, {"branch": 2, "at": "q = (3/7, 1/7, 1/7)", "equivalent_wavevectors": 24, "frequency_cm-1": 41, "speed_km_per_s": 2.8, "lifetime_ps": 25, "percent_of_heat": 5.4}, {"branch": 1, "at": "q = (3/7, 1/7, 1/7)", "equivalent_wavevectors": 24, "frequency_cm-1": 37, "speed_km_per_s": 2.3, "lifetime_ps": 26, "percent_of_heat": 3.5}, {"branch": 1, "at": "q = (3/7, 3/7, 1/7)", "equivalent_wavevectors": 24, "frequency_cm-1": 49, "speed_km_per_s": 2.3, "lifetime_ps": 20, "percent_of_heat": 2.6}], "heat_capacity_weighted_anharmonic_linewidth_percent_of_frequency": 3.5, "cubic_forces_at_classical_thermal_displacements_percent_of_harmonic": 17, "four_phonon_percent_of_heat_carrying_phonons_scattering": 11, "tunnelling_percent_of_conductivity": 7}, "structure": {"cell": {"a": 10.162}, "sites": [["In", "4a", 0, 0, 0], ["In", "24g", 0.5007, 0.25, 0.25], ["Ge", "4b", 0.5, 0.5, 0.5], ["Ir", "4c", 0.25, 0.25, 0.25], ["O", "16e", 0.6011, 0.6011, 0.6011], ["O", "16e", 0.8796, 0.8796, 0.8796]], "relaxed_in": "r²SCAN", "starting_structure": "a calculated one from the Materials Project"}, "ground_state": {"method": "r²SCAN", "program": "dft", "energy_above_hull_meV_per_atom": 0, "magnetic_order": "none"}, "notes_on_the_results": {"notes": ["The conductivity would be 15% higher without four-phonon scattering, and unchanged in the relaxation-time approximation.", "Our own correction for the longest sound waves, which phono3py's mesh samples poorly, gives 20% of the conductivity.", "Tunnelling isn't calculated again for the mean values without four-phonon scattering, with one isotope of each element and in grains, but is held at 0.37 W/(m K).", "By the fitted force constants, the lowest optical mode at Γ is 60 cm⁻¹, with 98% of its kinetic energy on In (98% on In2); and the lowest mode of the waves that double the cell, at X, is 60 cm⁻¹, moving the atoms mostly across the wavevector, with 76% of its kinetic energy on In (58% on In2 and 17% on In1) and 18% on Ir.", "A separate calculation of its harmonic spectrum, by frozen waves, found no imaginary mode at its own wavevectors."]}, "run_times": {"this_property": ["Drawing of randomly displaced supercells: 2 s on 4 vCPUs (AMD EPYC).", "r²SCAN single point, 56 runs: from 11 s (51 atoms, 9 k-points) to 42 s (85 atoms, 2×2×2 k-mesh) on 16 vCPUs, summing to 23 min.", "r²SCAN DFPT permittivity and Born charges with their ground state (17 atoms, 5×5×5 k-mesh, further k-points of its own for the field's response): 1.9 min on 16 vCPUs (AMD EPYC).", "phono3py and FourPhonon, phonon Boltzmann transport with three-phonon scattering and randomly sampled four-phonon processes, after a fit of force constants to given forces (17 atoms, 343 three-phonon q-points): 37 s on 16 vCPUs (Intel Xeon).", "Together these used 6.8 vCPU-hours."]}}